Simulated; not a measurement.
{"film": "amorphous In–Ga oxide (In:Ga = 2:1)", "defect": "none", "method": "Plane-wave PAW DFT in VASP 6.6.1, with the potentials In_d, Ga_d_GW, Zn, O and H, at 450 eV, in a periodic amorphous cell of about 72 metal atoms, made self-consistent at the one k-point (¼, ¼, ¼). Each run begins with a rough one in PBEsol, which in a charged cell gives a BRMIX warning, as it starts from neutral atoms. Every run is a single point at a structure that r²SCAN relaxed in our DFT code, in a cell that a learned potential had quenched. The O K edge is the absorption of X-rays by one O's 1s electron, in the dipole approximation, as the mean of three polarisations. The cell is made self-consistent, without spin, with a whole 1s electron or half of one taken from that O and from the cell, in the meta-GGA r²SCAN or LAK. With that density held, the empty levels are found at four special k-points. A line's energy is its level, plus the cost in total energy of the whole hole in the same functional, plus one constant for each method, which puts crystalline ZnO's highest peak at 537.6 eV, the median of seven published spectra, which span 1.1 eV. Lines are Gaussians, 1 eV wide at half height, and there are no vibrations or excitations of a second electron. Everything is for 528 to 548 eV. The edge is where the cross-section first reaches 0.25 Mb, the mean energy is weighted by it, and a peak is a maximum that stands out by 3% of the highest. An initial-state shift is the depth of r²SCAN's 1s level with no hole, less the mean in the perfect cell. The O were drawn at random. In, Ga and Zn count as bonded to O within 2.65, 2.35 and 2.5 Å, and to H within 2.45, 2.2 and 2.25, and H to O within 1.3.", "film's_making": "The film is modelled by 8 cubic, periodic and stoichiometric cells of 180 atoms, with no surface and no hydrogen of their own. A learned potential cooled each from a melt, at 10 K/ps from 1,900 to 700 K, at no pressure. r²SCAN relaxed the cells to zero pressure, though a cube keeps a shear stress of about 1 GPa, and aged them: it put a vacancy (neutral, and +2) or a proton at each O, or a hydride beside each metal atom, relaxed, undid that and relaxed again, and kept any form that was over 0.04 eV lower with no O–O or metal–metal bond. A wider search can still find lower ones. A sputtered or ALD film isn't made so, and its structure may differ.", "known_errors": "At three sites in r²SCAN with a whole hole, a 3×3×3 mesh in place of the four k-points changed the cross-section by 1% on average, and moved the edge and peaks by at most 0.1 eV, though a faint peak can come or go. No larger cell was tried, and no second code has repeated a spectrum.", "lab_check": "Six measured peaks of crystalline β-Ga₂O₃, In₂O₃ and Mg(OH)₂ were compared with our nearest ones. On the scale that we had fixed beforehand, from the highest peaks of ZnO and MgO, r²SCAN's with a whole hole were 1.0 eV off on average, or 30% of the peaks' spacing, which misses our bar of 15%. That matched different peaks of MgO, so after seeing the spectra we set the scale here on ZnO alone. On it the miss is 0.5 eV (15%) with a whole hole in either functional, which is no fresh test. Half a hole does as well on the oxides, but gives no separate first peak in the hydroxide. The heights weren't checked, and we found no measured spectrum of a film like these or of a defect.", "series": "O K edges: perfect cells of amorphous In–Ga oxide (In:Ga = 2:1)", "cell": {"name": "cell 2", "atoms": "In48 Ga24 O108", "side_Å": 13.15, "film's_density_g/cm³": 6.44}, "atoms": [{"O": "atom 154", "neighbours_(and_how_many_O_each_metal_has)": "Ga at 1.86 Å (4 O), Ga at 1.90 Å (5 O), In at 2.28 Å (6 O), In at 2.45 Å (6 O)", "initial-state_shift_in_r²SCAN_eV": 0.24, "cross-section_in_Mb_at_every_0.5_eV_from_528_eV": {"r²SCAN, whole hole": "0.00 0.00 0.00 0.00 0.00 0.00 0.01 0.04 0.11 0.24 0.41 0.63 0.86 1.16 1.20 0.99 0.87 0.80 0.75 0.80 0.90 0.98 0.91 0.70 0.56 0.50 0.48 0.45 0.39 0.36 0.33 0.30 0.29 0.27 0.27 0.29 0.32 0.34 0.34 0.35 0.35"}, "peaks_in_eV_(and_Mb)": {"r²SCAN, whole hole": "534.8 (1.23), 538.6 (0.98)", "r²SCAN, half a hole": "535.7 (1.14), 538.5 (1.32)", "LAK, whole hole": "534.8 (1.20), 538.6 (0.93)"}, "edge_eV": {"r²SCAN, whole hole": 532.52, "r²SCAN, half a hole": 532.51, "LAK, whole hole": 532.52}, "mean_energy_eV": {"r²SCAN, whole hole": 538.58, "r²SCAN, half a hole": 538.96, "LAK, whole hole": 538.58}}, {"O": "atom 105", "neighbours_(and_how_many_O_each_metal_has)": "Ga at 1.83 Å (4 O), Ga at 1.96 Å (6 O), In at 2.16 Å (6 O)", "initial-state_shift_in_r²SCAN_eV": 0.47, "cross-section_in_Mb_at_every_0.5_eV_from_528_eV": {"r²SCAN, whole hole": "0.00 0.00 0.00 0.00 0.00 0.00 0.01 0.04 0.11 0.25 0.44 0.63 0.87 1.16 1.29 1.07 0.80 0.74 0.69 0.66 0.68 0.74 0.78 0.77 0.69 0.63 0.70 0.70 0.58 0.47 0.37 0.31 0.27 0.26 0.25 0.26 0.23 0.21 0.23 0.27 0.28"}, "peaks_in_eV_(and_Mb)": {"r²SCAN, whole hole": "534.9 (1.29), 539.2 (0.78), 541.2 (0.72)", "r²SCAN, half a hole": "535.0 (1.27), 539.1 (0.94), 541.1 (0.96)", "LAK, whole hole": "535.0 (1.24), 539.3 (0.76), 541.3 (0.70)"}, "edge_eV": {"r²SCAN, whole hole": 532.51, "r²SCAN, half a hole": 532.39, "LAK, whole hole": 532.46}, "mean_energy_eV": {"r²SCAN, whole hole": 538.52, "r²SCAN, half a hole": 538.91, "LAK, whole hole": 538.51}}, {"O": "atom 147", "neighbours_(and_how_many_O_each_metal_has)": "Ga at 2.00 Å (5 O), In at 2.08 Å (6 O), Ga at 2.14 Å (6 O), In at 2.19 Å (6 O)", "initial-state_shift_in_r²SCAN_eV": 0.37, "cross-section_in_Mb_at_every_0.5_eV_from_528_eV": {"r²SCAN, whole hole": "0.00 0.00 0.00 0.00 0.00 0.01 0.03 0.10 0.22 0.48 0.86 1.03 1.02 1.03 1.12 0.98 0.77 0.67 0.53 0.43 0.46 0.54 0.56 0.58 0.63 0.63 0.58 0.52 0.50 0.51 0.48 0.41 0.34 0.28 0.26 0.23 0.22 0.26 0.29 0.33 0.35"}, "peaks_in_eV_(and_Mb)": {"r²SCAN, whole hole": "535.0 (1.12), 540.2 (0.64)", "r²SCAN, half a hole": "535.0 (1.16), 540.1 (0.81)", "LAK, whole hole": "535.0 (1.09), 540.3 (0.62)"}, "edge_eV": {"r²SCAN, whole hole": 532.07, "r²SCAN, half a hole": 532.03, "LAK, whole hole": 532.04}, "mean_energy_eV": {"r²SCAN, whole hole": 538.3, "r²SCAN, half a hole": 538.51, "LAK, whole hole": 538.28}}, {"O": "atom 161", "neighbours_(and_how_many_O_each_metal_has)": "Ga at 1.89 Å (4 O), Ga at 2.02 Å (5 O), In at 2.19 Å (7 O), In at 2.23 Å (6 O)", "initial-state_shift_in_r²SCAN_eV": 0.67, "cross-section_in_Mb_at_every_0.5_eV_from_528_eV": {"r²SCAN, whole hole": "0.00 0.00 0.00 0.00 0.00 0.00 0.01 0.04 0.13 0.32 0.61 0.84 0.94 1.02 0.95 0.77 0.65 0.65 0.70 0.72 0.73 0.75 0.73 0.67 0.62 0.64 0.79 0.89 0.77 0.53 0.39 0.34 0.31 0.30 0.31 0.34 0.33 0.29 0.28 0.31 0.35"}, "peaks_in_eV_(and_Mb)": {"r²SCAN, whole hole": "534.6 (1.02), 538.6 (0.75), 541.5 (0.89), 545.7 (0.34)", "r²SCAN, half a hole": "533.9 (0.98), 538.4 (0.94), 541.6 (1.15), 545.3 (0.43)", "LAK, whole hole": "534.5 (0.99), 538.5 (0.70), 541.5 (0.85), 545.8 (0.33)"}, "edge_eV": {"r²SCAN, whole hole": 532.35, "r²SCAN, half a hole": 532.22, "LAK, whole hole": 532.31}, "mean_energy_eV": {"r²SCAN, whole hole": 538.82, "r²SCAN, half a hole": 539.15, "LAK, whole hole": 538.82}}, {"O": "atom 117", "neighbours_(and_how_many_O_each_metal_has)": "Ga at 2.00 Å (5 O), In at 2.09 Å (5 O), In at 2.16 Å (6 O), In at 2.44 Å (7 O)", "initial-state_shift_in_r²SCAN_eV": -0.43, "cross-section_in_Mb_at_every_0.5_eV_from_528_eV": {"r²SCAN, whole hole": "0.00 0.00 0.00 0.00 0.01 0.03 0.08 0.20 0.43 0.64 0.76 0.94 0.97 0.68 0.48 0.50 0.60 0.63 0.63 0.70 0.77 0.77 0.77 0.80 0.79 0.75 0.67 0.59 0.50 0.42 0.35 0.32 0.32 0.34 0.37 0.38 0.36 0.34 0.31 0.31 0.31"}, "peaks_in_eV_(and_Mb)": {"r²SCAN, whole hole": "533.8 (1.00), 539.7 (0.80), 545.4 (0.39)", "r²SCAN, half a hole": "533.6 (0.99), 539.6 (0.97), 545.0 (0.46)", "LAK, whole hole": "533.8 (0.97), 539.8 (0.76), 545.3 (0.37)"}, "edge_eV": {"r²SCAN, whole hole": 531.63, "r²SCAN, half a hole": 531.48, "LAK, whole hole": 531.6}, "mean_energy_eV": {"r²SCAN, whole hole": 538.63, "r²SCAN, half a hole": 538.85, "LAK, whole hole": 538.64}}, {"O": "atom 85", "neighbours_(and_how_many_O_each_metal_has)": "Ga at 1.98 Å (6 O), In at 2.10 Å (6 O), In at 2.14 Å (6 O)", "initial-state_shift_in_r²SCAN_eV": -0.51, "cross-section_in_Mb_at_every_0.5_eV_from_528_eV": {"r²SCAN, whole hole": "0.00 0.00 0.00 0.01 0.03 0.10 0.23 0.40 0.53 0.60 0.74 0.83 0.82 0.70 0.57 0.53 0.51 0.59 0.86 1.01 0.87 0.70 0.60 0.58 0.62 0.55 0.47 0.46 0.44 0.40 0.40 0.38 0.35 0.34 0.35 0.39 0.39 0.37 0.34 0.31 0.30"}, "peaks_in_eV_(and_Mb)": {"r²SCAN, whole hole": "533.6 (0.84), 537.4 (1.02), 540.0 (0.62), 545.7 (0.40)", "r²SCAN, half a hole": "533.4 (0.90), 537.3 (1.15), 539.8 (0.81), 545.7 (0.46)", "LAK, whole hole": "533.7 (0.83), 537.4 (0.99), 540.0 (0.58), 545.6 (0.39)"}, "edge_eV": {"r²SCAN, whole hole": 531.05, "r²SCAN, half a hole": 530.96, "LAK, whole hole": 531.02}, "mean_energy_eV": {"r²SCAN, whole hole": 538.4, "r²SCAN, half a hole": 538.6, "LAK, whole hole": 538.37}}, {"O": "atom 115", "neighbours_(and_how_many_O_each_metal_has)": "In at 2.12 Å (6 O), In at 2.16 Å (5 O), In at 2.20 Å (7 O), In at 2.27 Å (6 O)", "initial-state_shift_in_r²SCAN_eV": -0.58, "cross-section_in_Mb_at_every_0.5_eV_from_528_eV": {"r²SCAN, whole hole": "0.00 0.00 0.00 0.00 0.01 0.03 0.09 0.21 0.37 0.66 1.00 1.05 0.81 0.68 0.62 0.56 0.53 0.55 0.60 0.69 0.85 0.84 0.69 0.63 0.63 0.60 0.58 0.53 0.45 0.38 0.34 0.34 0.35 0.34 0.35 0.39 0.38 0.34 0.32 0.34 0.36"}, "peaks_in_eV_(and_Mb)": {"r²SCAN, whole hole": "533.3 (1.09), 538.2 (0.88), 545.6 (0.39)", "r²SCAN, half a hole": "533.4 (1.12), 538.2 (0.91), 545.2 (0.48)", "LAK, whole hole": "533.3 (1.03), 538.2 (0.84), 545.6 (0.38)"}, "edge_eV": {"r²SCAN, whole hole": 531.65, "r²SCAN, half a hole": 531.55, "LAK, whole hole": 531.65}, "mean_energy_eV": {"r²SCAN, whole hole": 538.52, "r²SCAN, half a hole": 538.67, "LAK, whole hole": 538.52}}, {"O": "atom 73", "neighbours_(and_how_many_O_each_metal_has)": "Ga at 2.04 Å (6 O), In at 2.12 Å (5 O), In at 2.19 Å (6 O), In at 2.26 Å (7 O)", "initial-state_shift_in_r²SCAN_eV": 0.57, "cross-section_in_Mb_at_every_0.5_eV_from_528_eV": {"r²SCAN, whole hole": "0.00 0.00 0.00 0.00 0.00 0.01 0.03 0.09 0.21 0.40 0.65 0.95 1.18 1.24 1.09 0.78 0.68 0.68 0.65 0.70 0.70 0.71 0.72 0.65 0.63 0.67 0.67 0.59 0.47 0.34 0.25 0.20 0.20 0.21 0.24 0.24 0.22 0.24 0.28 0.29 0.28"}, "peaks_in_eV_(and_Mb)": {"r²SCAN, whole hole": "534.4 (1.25), 538.8 (0.72), 540.7 (0.68)", "r²SCAN, half a hole": "534.3 (1.27), 539.0 (0.91), 540.8 (0.94)", "LAK, whole hole": "534.5 (1.25), 538.9 (0.70), 540.8 (0.65)"}, "edge_eV": {"r²SCAN, whole hole": 532.12, "r²SCAN, half a hole": 532.0, "LAK, whole hole": 532.13}, "mean_energy_eV": {"r²SCAN, whole hole": 538.1, "r²SCAN, half a hole": 538.34, "LAK, whole hole": 538.11}}], "mean_spectrum_of_those_atoms": {"cross-section_in_Mb_at_every_0.5_eV_from_528_eV": {"r²SCAN, whole hole": "0.00 0.00 0.00 0.00 0.01 0.02 0.06 0.14 0.27 0.45 0.68 0.86 0.93 0.96 0.91 0.77 0.68 0.66 0.68 0.71 0.74 0.75 0.72 0.67 0.65 0.62 0.62 0.59 0.51 0.43 0.36 0.33 0.30 0.29 0.30 0.31 0.31 0.30 0.30 0.31 0.32", "r²SCAN, half a hole": "0.00 0.00 0.00 0.01 0.02 0.04 0.10 0.18 0.29 0.45 0.66 0.84 0.92 0.93 0.91 0.86 0.83 0.79 0.80 0.82 0.86 0.90 0.88 0.85 0.81 0.82 0.82 0.79 0.69 0.56 0.46 0.41 0.38 0.37 0.38 0.37 0.35 0.34 0.35 0.36 0.36", "LAK, whole hole": "0.00 0.00 0.00 0.00 0.01 0.03 0.07 0.14 0.27 0.45 0.67 0.84 0.92 0.95 0.90 0.77 0.66 0.64 0.65 0.68 0.71 0.72 0.69 0.64 0.62 0.59 0.59 0.57 0.51 0.43 0.37 0.33 0.31 0.29 0.30 0.31 0.30 0.29 0.29 0.31 0.32"}, "peaks_in_eV_(and_Mb)": {"r²SCAN, whole hole": "534.5 (0.96), 538.4 (0.75)", "r²SCAN, half a hole": "534.5 (0.93), 538.5 (0.90)", "LAK, whole hole": "534.5 (0.95), 538.4 (0.72)"}, "edge_eV": {"r²SCAN, whole hole": 531.95, "r²SCAN, half a hole": 531.83, "LAK, whole hole": 531.94}, "mean_energy_eV": {"r²SCAN, whole hole": 538.49, "r²SCAN, half a hole": 538.75, "LAK, whole hole": 538.48}}, "run_times": ["r²SCAN ground state, with core levels and field gradients, in VASP (180 atoms): 943 s on 16 vCPUs (AMD EPYC).", "r²SCAN single point with a core hole, and its absorption at that density, in VASP, 8 runs (180 atoms): 1,943 to 3,972 s each on 16 vCPUs (AMD EPYC, Intel Xeon).", "r²SCAN single point with half a core hole, and its absorption at that density, in VASP, 8 runs (180 atoms): 1,823 to 2,781 s each on 16 vCPUs (AMD EPYC, Intel Xeon).", "LAK single point with a core hole, and its absorption at that density, in VASP, 8 runs (180 atoms): 2,086 to 4,060 s each on 16 vCPUs (AMD EPYC, Intel Xeon).", "LAK ground state, with core levels and field gradients, in VASP (180 atoms): 890 s on 16 vCPUs (Intel Xeon)."]}